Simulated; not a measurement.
{"formula": "Cr5MnIr6", "space_group": "Immm", "property": "electric field gradients and quadrupole couplings", "method": {"name": "r²SCAN", "program": "dft", "known_error": "These runs use the DFT code's usual PAW data, as the ground state did."}, "notes": ["The gradients are for atoms at rest. Vzz is the tensor's principal value of largest size. A coupling is the size of eQVzz/h, for the isotope's tabulated quadrupole moment Q (Stone, IAEA, INDC(NDS)-0833, 2021). A site's number counts its element's sites in the structure's order.", "Spin–orbit coupling is left out, which can move the gradients at and beside Ir. In our tests it moved some heavy elements' by next to nothing, and Bi's in Bi₂Se₃ by over half.", "The gradients are those of the magnetic state, whose order, uneven filling of the orbitals or slight distortion can give a site a gradient or an asymmetry that the structure's symmetry forbids. Where it makes a site's atoms differ, the largest is given. An NQR line leaves out the hyperfine field of that order, which would split it.", "The remaining notes are on the crystal's structure and ground state.", "r²SCAN can give a metal moments that are too large, or that the real one lacks, and can choose the wrong order.", "r²SCAN's large moments on Cr made several metals' volumes over 5% too large in our tests."], "caution": "Some of these results are doubtful; see the notes after them.", "values": {"sites": {"Cr1": {"Vzz_1e21_V_per_m2": -0.64, "asymmetry": 0.44, "isotope": "53Cr", "quadrupole_coupling_size_MHz": 2.32, "highest_NQR_line_MHz": 1.2}, "Cr2": {"Vzz_1e21_V_per_m2": -1.12, "asymmetry": 0.1, "isotope": "53Cr", "quadrupole_coupling_size_MHz": 4.06, "highest_NQR_line_MHz": 2.04}, "Cr3": {"Vzz_1e21_V_per_m2": -1.06, "asymmetry": 0.06, "isotope": "53Cr", "quadrupole_coupling_size_MHz": 3.84, "highest_NQR_line_MHz": 1.92}, "Mn": {"Vzz_1e21_V_per_m2": -0.8, "asymmetry": 0.36, "isotope": "55Mn", "quadrupole_coupling_size_MHz": 6.41, "highest_NQR_line_MHz": 1.88}, "Ir1": {"Vzz_1e21_V_per_m2": 8.72, "asymmetry": 0.01, "Vzz_axis": "along b", "isotope": "191Ir", "quadrupole_coupling_size_MHz": 172, "highest_NQR_line_MHz": 86.0}, "Ir2": {"Vzz_1e21_V_per_m2": 7.93, "asymmetry": 0.14, "Vzz_axis": "at 41° to its shortest bond (to Cr)", "isotope": "191Ir", "quadrupole_coupling_size_MHz": 156, "highest_NQR_line_MHz": 78.5}}}, "structure": {"cell": {"a": 3.834, "b": 7.388, "c": 11.527}, "sites": [["Cr", "2a", 0, 0, 0], ["Cr", "4i", 0, 0, 0.3305], ["Cr", "4j", 0.5, 0, 0.1655], ["Mn", "2d", 0.5, 0, 0.5], ["Ir", "4h", 0, 0.2494, 0.5], ["Ir", "8l", 0, 0.2502, 0.1664]], "relaxed_in": "r²SCAN", "starting_structure": "a calculated one from the Alexandria database"}, "ground_state": {"method": "r²SCAN", "program": "dft", "energy_above_hull_meV_per_atom": null, "magnetic_order": "antiferromagnetic"}, "notes_on_the_results": {"notes": ["By Löwdin's projections in the DFT code, Ir1's d orbitals hold 7.98 electrons, and dxy + dx²−y² − (dxz + dyz)/2 − dz² is −0.09, with z along the axis of Vzz; Ir2's d orbitals hold 7.96 electrons, and dxy + dx²−y² − (dxz + dyz)/2 − dz² is −0.08, with z along the axis of Vzz. These counts move charge from anions to cations, so they compare only between sites with like neighbours, and to about 0.03 electron. A positive imbalance makes Vzz more positive, but uneven p orbitals, which aren't counted, often outweigh it.", "The gradient at Ir1 and Ir2 is less sure than the known error says.", "At Cr1, Cr2, Cr3 and Mn, a coarser mesh of k-points may change the gradient by up to a quarter, or by 0.04 × 10²¹ V/m² where it is small.", "The remaining notes are on the crystal's structure and ground state.", "We don't give the energy above the hull, which is in doubt."]}, "run_times": {"this_property": ["r²SCAN single point with electric field gradients (24 atoms, 576 k-points, spin-polarised): 3.9 min on 16 vCPUs (Intel Xeon).", "r²SCAN single point with electric field gradients on a coarser k-mesh as a check (24 atoms, 270 k-points, spin-polarised): 2.8 min on 16 vCPUs (Intel Xeon).", "r²SCAN single point (24 atoms, 270 k-points, spin-polarised): 2.2 min on 16 vCPUs (Intel Xeon).", "Together these used 2.4 vCPU-hours."]}}